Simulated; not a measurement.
{"formula": "Ca2RuAl3", "space_group": "P6_3/mmc", "property": "optical response and colour of a metal", "method": {"name": "r²SCAN", "program": "dft", "known_error": "In our tests on 21 metals, its reflectance near 633 nm missed the measured one by 4 percentage points in the median, but by 19 to 28 in copper, TiN and AuAl₂, and in an earlier test by 38 in VN."}, "notes": ["The spectrum is that of independent particles, without local fields or spin–orbit coupling. The free electrons' damping isn't calculated, but taken as 0.1 eV. The transitions between bands are smeared by 0.1 eV, and their lifetimes, which would smooth peaks and dips, are left out.", "A reflectance is a flat surface's at normal incidence, and the colour is that of its mirror reflection in daylight. They and ε are means over polarisations. The film is free-standing and has that mean ε, and the sunlight is AM1.5G. The sphere is far smaller than the wavelength, and a value for a range is a mean over photon energy.", "The lowest plasmon is taken as the first energy at which ε₁ rises through zero with an ε₂ under 2, or under 5 if that zero is sharp. The strongest peak of energy loss can lie far higher. Over 8 eV ε₁ often grazes zero, so the plasmon can be many eV wide, and another zero could have counted. Its energy hasn't been tested against measurement."], "values": {"unscreened_plasma_energy_of_free_electrons_eV": 3.09, "least_unscreened_plasma_energy_over_polarisations_eV": 2.89, "polarisation_of_plasmon_and_onset": "along c", "lowest_plasmon_eV": 14.6, "interband_onset_eV": null, "reflectance_percent": {"450 nm": 52, "550 nm": 56, "633 nm": 55, "650 nm": 55}, "permittivity_at_633_nm": {"ε1": 1.4, "ε2": 20}, "interband_ε2": {"0.5 eV": 57, "0.75 eV": 47, "1 eV": 26, "1.25 eV": 19, "1.5 eV": 17, "2 eV": 19, "3 eV": 13, "5 eV": 5.0}, "colour_CIELAB": {"L*": 79, "a*": -5, "b*": 2, "C*": 5}, "sunlight_absorbed_by_an_opaque_piece_percent": 44, "daylight_through_a_10_nm_film_percent": 21, "width_of_hyperbolic_range_eV": 0.0, "absorption_of_a_small_sphere_in_water_um2_per_um3": {"400 to 700 nm": 16, "700 to 1350 nm": 5.7}, "mean_interband_ε2_from_800_to_2500_nm": 31}, "structure": {"cell": {"a": 5.6, "c": 8.75}, "sites": [["Ca", "4f", "1/3", "2/3", 0.0522], ["Ru", "2a", 0, 0, 0], ["Al", "6h", 0.8422, 0.6844, 0.25]], "relaxed_in": "r²SCAN", "starting_structure": "a calculated one from the Alexandria database"}, "ground_state": {"method": "r²SCAN", "program": "dft", "energy_above_hull_meV_per_atom": 48, "magnetic_order": "none"}, "notes_on_the_results": {"notes": ["The free electrons' plasma energy is 3.09 eV (2.9 across c and 3.4 along c). The plasmon is given for light polarised along c, where the crystal conducts best. That polarisation's ε₁ first rises through zero at 0.43 eV, but with an ε₂ of 67 that is too damped to count as a plasmon. The lowest zero that is sharp, or has little loss, is the plasmon at 14.60 eV.", "Up to 8 eV, the mean ε₂ of the transitions between bands has a local peak of 24 at 2.3 eV. For light polarised along c, the ε₂ of the transitions between bands is already over 1 at 0.3 eV, the lowest energy that is looked at, so no onset is given. A clear window, in which it stays under 1 just above the plasmon, is looked for only where the plasmon lies under 5 eV.", "At 633 nm, by axis, ε is 6.1 + 22i across c and −7.9 + 17i along c. Depending on the polarisation, it reflects 51% across c and 62% along c, a contrast of 10 points by the unrounded values.", "The absorption of a small sphere of it in water has no strong, clear peak between 0.5 and 5 eV, but rises to 89 μm² per μm³ by 5 eV. The sphere's plasmon needs ε₁ near −3.5 and a small ε₂.", "From 1.07 eV to 2.34 eV, ε₁ is negative for one polarisation and positive for another, and that is the widest of several such stretches. But to count as hyperbolic it has to be larger in size than ε₂ in both, and no such range is 0.05 eV wide. Within that stretch it comes nearest at 1.32 eV, where ε is 8.9 + 15i across c and −17 + 25i along c."]}, "run_times": {"this_property": ["r²SCAN single point with independent-particle optics (12 atoms, 320 k-points, 147 bands, k·p interpolation between the k-points): 60 s on 4 vCPUs (AMD EPYC)."]}}